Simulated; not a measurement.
{"formula": "MgCdGe2As4", "space_group": "I-4", "property": "surface energy and band edges", "of": {"face": "(0 0 1)", "terminations": ["half a plane of CdGe, with 2 As at 1.41 Å beneath it as cut", "half a plane of CdGe, with 2 As at 1.41 Å beneath it as cut"]}, "method": {"name": "r²SCAN+rVV10 on a slab, with HSE06 for the band edges that are marked so", "program": "dft", "known_error": "In our tests on ten faces, ionisation energies were on average 0.4 eV off in HSE06 and 0.8 in r²SCAN, and up to 1.1 and 1.7 too low (MgO), and seven faces' affinities 0.3 and 0.4 eV off on average, and up to 0.9 and 1.2; the surface energy is untested."}, "notes": ["The band edges are the crystal's own, and leave out the face's states in the gap, which either side may hold.", "The cut leaves half of one plane on each side, and a face that ends in a whole plane can have very different values.", "The cut breaks 5.7 Cd–As (2.64 Å) and 5.7 Ge–As (2.43 Å) bonds per nm², for the two new faces together.", "The slab's two sides end in the same planes, but their atoms may lie differently, so its energy and stress are their means, and any pair of numbers has one for each.", "The slab is bare and stoichiometric. A learned potential (PET-OMat) chose its cut and starting positions, from which r²SCAN+rVV10 relaxed it, with its middle held. A reconstruction may have been missed."], "caution": "Some of these results are doubtful; see the notes after them.", "structure": {"cell": {"a": 5.949, "c": 11.142}, "sites": [["Mg", "2a", 0, 0, 0], ["Cd", "2c", 0, 0.5, 0.25], ["Ge", "2b", 0, 0, 0.5], ["Ge", "2d", 0, 0.5, 0.75], ["As", "8g", 0.2232, 0.2532, 0.6232]], "relaxed_in": "r²SCAN+rVV10", "starting_structure": "a calculated one from the Open Quantum Materials Database", "slab": {"atoms": 64, "thickness_A": 22.3, "surface_cell": {"a": 8.41, "b": 8.41, "gamma": 90.0}}}, "values": {"mean_surface_energy_J_per_m2": 0.95, "ionisation_energy_eV": [5.05, 4.7], "electron_affinity_eV": [4.27, 3.92], "ionisation_energy_hse06_eV": [5.17, 4.76], "electron_affinity_hse06_eV": [4.06, 3.64], "filled_surface_states_above_valence_top_eV": 0.13, "empty_surface_states_below_conduction_bottom_eV": 0.27, "mean_tensile_surface_stress_averaged_over_directions_N_per_m": 0.7, "outer_atoms_move_out_from_slab_middle_A": [{"Cd": -0.99, "Ge": -1.29}, {"Cd": -0.79, "Ge": 0.15}]}, "ground_state": {"method": "r²SCAN+rVV10", "program": "dft", "energy_above_hull_meV_per_atom": 6, "magnetic_order": "none"}, "notes_on_the_results": {"notes": ["Relaxing forms new As–As bonds of 2.45 Å.", "It moves Ge atoms by up to 1.3 Å, so the values are of a face that has rearranged, and may no longer end as it was cut.", "Another cut of this face gives 0.87 J/m², as the mean of its two sides.", "Another cut of this face, which the learned potential puts about as low or lower, wasn't calculated to the end or failed a check.", "The remaining notes are on the crystal's structure and ground state.", "At its size, the gap in r²SCAN+rVV10 is typically 20 to 40% too narrow, by our tests, and can be under half the real one."]}, "run_times": {"this_property": ["The learned potential PET-OMat, first guess at the structure, which DFT may not use (8 atoms): 7 s on 4 vCPUs (Intel Xeon).", "The learned potential PET-OMat, screening and relaxations of candidate slabs, 3 runs (at most 128 atoms): from 66 s (1 face) to 5.9 min (14 faces) on 16 vCPUs (AMD EPYC), summing to 8.1 min.", "r²SCAN+rVV10 single point, 28 runs: from 11 s (16 atoms, 112 k-points) to 5.3 min (64 atoms, 40 k-points, cell with vacuum) on 16 vCPUs, summing to 44 min.", "r²SCAN+rVV10 single point, 6 runs: from 24 s (8 atoms, 200 k-points) to 3.3 min (48 atoms, 15 k-points, cell with vacuum) on 4 vCPUs (Intel Xeon), summing to 7.7 min.", "r²SCAN+rVV10 relaxation in a fixed cell (24 atoms, 16 k-points, cell with vacuum, 6 steps): 3.8 min on 4 vCPUs (Intel Xeon Platinum 8488C).", "r²SCAN+rVV10 relaxation in a fixed cell, 7 runs (cell with vacuum): from 46 s (40 atoms, 16 k-points, 6 steps) to 5.0 min (64 atoms, 12 k-points, 7 steps) on 16 vCPUs, summing to 20 min.", "r²SCAN+rVV10 single point with band energies, 4 runs (cell with vacuum): from 2.0 min (64 atoms, 15 k-points, bands at 17 k-points) to 18 min (64 atoms, 15 k-points, bands at 22 k-points) on 16 vCPUs, summing to 27 min.", "r²SCAN+rVV10 single point with band energies, 2 runs (8 atoms, bands at 1 k-point): 10 s (75 k-points) and 12 s (5×5×5 k-mesh) on 4 vCPUs (Intel Xeon).", "HSE06 single point with band energies (8 atoms, 75 k-points, bands at 2 k-points): 54 s on 16 vCPUs (AMD EPYC).", "HSE06 single point, 4 runs (cell with vacuum): from 90 s (48 atoms, 4 k-points) to 8.8 min (48 atoms, 6 k-points) on 16 vCPUs, summing to 19 min.", "Together these used 33 vCPU-hours.", "These runs were for 6 cuts of its faces together."]}}